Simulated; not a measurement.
{"formula": "Ag3Cr3TiS8", "space_group": "Cm", "property": "magnetic ordering temperature, exchange couplings and magnons", "method": {"name": "r²SCAN fit to collinear orders' energies, with a classical Monte Carlo", "program": "The DFT code and UppASD 6.0.2", "known_error": "On insulators in our tests, it came within a quarter of the measured ordering temperature for 8 of 17, and was mostly too high."}, "notes": ["These values belong to the calculated collinear order, which may well not be the real one, and another order would have others.", "The couplings are from the energies of collinear orders, with the relaxed crystal held. 21 runs were made, in cells of up to 60 atoms. The k-meshes have 16 to 32 points.", "The Curie–Weiss temperature is much rougher than an ordering temperature, and can have the wrong sign where couplings compete.", "With the same couplings, quantum spins S would have mean-field and Curie–Weiss temperatures (S + 1)/S times as large as these classical ones.", "For Cr, Mn, Fe and Ni, r²SCAN's couplings are about 1.2 to 2.2 times too strong (judging by Alaei et al., arXiv:2504.15764). Classical spins order too low, which partly hides that in the temperature.", "An element's sites are numbered as they come in the structure.", "The remaining notes are on the crystal's structure and ground state.", "r²SCAN can choose the wrong magnetic order, or give one to a crystal that really has none."], "caution": "Some of these results are doubtful; see the notes after them.", "structure": {"cell": {"a": 12.16, "b": 6.988, "c": 7.892, "beta": 121.06}, "sites": [["Ag", "2a", 0, 0, 0], ["Ag", "2a", 0.2659, 0, 0.072], ["Ag", "2a", 0.5414, 0, 0.9842], ["Cr", "2a", 0.8933, 0, 0.5272], ["Cr", "4b", 0.1446, 0.2517, 0.5314], ["Ti", "2a", 0.4145, 0, 0.5269], ["S", "2a", 0.1245, 0, 0.7179], ["S", "2a", 0.1664, 0, 0.3454], ["S", "2a", 0.6367, 0, 0.7419], ["S", "2a", 0.6651, 0, 0.3412], ["S", "4b", 0.3753, 0.2509, 0.725], ["S", "4b", 0.413, 0.2553, 0.3257]], "relaxed_in": "r²SCAN", "starting_structure": "a calculated one from the Alexandria database"}, "values": {"neel_temperature_K": null}, "ground_state": {"method": "r²SCAN", "program": "dft", "energy_above_hull_meV_per_atom": 14, "magnetic_order": "antiferromagnetic", "kind_of_order_is_decided_in_this_method": false}, "notes_on_the_results": {"notes": ["The fit is too poor for any of the figures below to be given as a value. Such a misfit comes from couplings of more than two spins, from orbitals that are filled differently in different orders, or from longer couplings than could be fitted.", "They are fitted to E = −Σ J e·e over pairs of unit vectors, so a positive J favours parallel spins. There are 8 couplings, out to 7.0 Å, which take in those of longer bonds. Of the couplings, 5 are too small to tell from none, and taken as none. The fit has no separate term for 5 bonds within that reach, the shortest at 6.99 Å, so their couplings are either missing or taken in by others. The fit misses the energies by 2.1 meV per spin, where those energies span 19 meV per spin. The spins are Cr2 3.0 and Cr1 3.0 μB, by the orders' net moments.", "The chief couplings in meV, each with the first atom's number of such neighbours: Cr2–Cr1 +6.2 (1 at 3.51 Å), +3.2 (1 at 3.51 Å); Cr2–Cr2 +10.7 (1 at 3.52 Å).", "All of one atom's couplings add up to: Cr2 +20.1, Cr1 +18.7 meV.", "In the model this order is stable against every small turn, so no spiral, canting or other order lies lower.", "In a classical Monte Carlo (UppASD) it orders at 24 K, against 76 K in mean field. In one direction its order has next to no stiffness, since its layers or chains are hardly coupled or since couplings cancel, and a lone layer or chain of such spins never quite orders. So the Monte Carlo's figure is only an estimate: the temperature at which the order spreads across the finite sample that was simulated, or across one of its layers. Whether and where the real crystal orders would depend on its anisotropy and on quantum fluctuations, which are left out. The Curie–Weiss temperature is +76 K for these classical spins.", "Magnons, by UppASD's linear spin-wave theory without anisotropy: their band is 24 meV wide, and a softer mode lies below the long waves, so no speed is given for them.", "The remaining notes are on the crystal's structure and ground state.", "The crystal's relaxation began in space group R-3m with 15 atoms in the primitive cell, and didn't keep that symmetry.", "Without a U, the gap in r²SCAN of a compound with moments on an open d shell can be several times too narrow."]}, "run_times": {"this_property": ["r²SCAN single point, 21 runs (spin-polarised): from 30 s to 87 s (both of those: 60 atoms, 16 k-points) on 16 vCPUs (AMD EPYC), summing to 19 min.", "UppASD, classical Heisenberg Monte Carlo temperature scan with the model's ground state and spin waves (6 spins and 10 couplings per cell, supercells of some thousands of spins): 47 s on 16 vCPUs (AMD EPYC).", "Together these used 5.3 vCPU-hours."]}}